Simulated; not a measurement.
{"material": "amorphous Zr₉₁Hf₉ oxide", "nominal_atomic_percent": {"Hf": 3.0, "O": 66.67, "Zr": 30.33}, "how_its_cells_were_made": "The learned potential PET-MAD-S 1.6 cooled 6 melts of about 99 atoms (starting temperature 3600 to 4200 K) at 78 to 280 K/ps, with its pressure corrected to DFT's, to 45% of their starting temperature, and then to 300 K in a few ps. VASP, in r²SCAN+rVV10 without spin, then relaxed each glass's atoms and volume at 0 K. Springs kept the hot anions from pairing. So fast a quench leaves more disorder than a real glass has, and the composition may really crystallise or unmix.", "cell": "Number 5 of 6. One cell's values scatter about the glass's.", "atoms_in_the_cell": {"Hf": 3, "O": 66, "Zr": 30}, "structure": {"method": "A learned potential's quench, last relaxed in r²SCAN+rVV10 by our DFT code.", "cubic_cell_side_angstrom": 10.79, "positions_angstrom": {"Hf": [[5.63, 8.08, 6.23], [2.42, 0.29, 3.12], [2.13, 8.4, 5.17]], "O": [[5.91, 1.92, 6.09], [1.12, 1.33, 8.86], [10.15, 8.72, 4.86], [9.58, 6.25, 10.15], [4.42, 7.15, 7.64], [8.37, 0.05, 5.99], [8.9, 6.44, 4.74], [6.85, 5.68, 10.44], [1.7, 6.57, 9.4], [9.71, 1.87, 4.37], [2.32, 2.09, 4.3], [6.71, 10.71, 8.94], [1.49, 4.6, 6.22], [7.37, 8.18, 7.31], [6.86, 8.19, 10.22], [9.02, 0.79, 9.04], [0.31, 3.96, 9.12], [6.4, 8.92, 4.37], [0.39, 0.09, 3.08], [4.19, 4.28, 5.33], [1.62, 7.41, 1.21], [4.45, 0.47, 3.72], [5.33, 9.95, 6.74], [5.49, 9.01, 1.56], [8.37, 10.14, 3.05], [8.77, 3.87, 1.74], [6.3, 6.18, 5.32], [8.22, 1.51, 1.18], [0.39, 4.1, 3.28], [9.92, 4.44, 5.42], [8.48, 3.04, 6.97], [3.89, 0.03, 9.27], [9.4, 8.45, 8.99], [5.02, 3.26, 3.12], [3.37, 1.4, 6.71], [4.02, 8.23, 10.35], [4.03, 5.05, 10.76], [5.95, 2.49, 8.84], [2.77, 9.26, 6.99], [10.05, 9.32, 0.77], [9.24, 6.11, 7.36], [3.77, 4.58, 8.21], [7.94, 7.47, 2.25], [6.02, 0.48, 0.75], [6.88, 1.48, 3.55], [3.07, 2.75, 10.23], [10.17, 5.97, 1.89], [1.27, 4.54, 0.68], [2.86, 9.02, 3.42], [6.54, 5.21, 2.42], [4.64, 6.89, 2.35], [8.75, 3.22, 9.83], [1.68, 7.07, 6.83], [0.31, 1.72, 6.51], [5.89, 3.17, 0.53], [2.76, 10.23, 1.18], [1.1, 6.76, 4.28], [1.39, 9.31, 9.46], [6.77, 5.31, 7.95], [10.58, 10.1, 7.13], [2.77, 1.82, 1.75], [7.62, 3.86, 4.38], [3.14, 4.86, 2.74], [3.85, 7.14, 5.13], [0.33, 1.34, 0.56], [1.62, 10.44, 5.18]], "Zr": [[1.35, 5.77, 2.44], [10.78, 6.19, 6.03], [1.7, 0.19, 7.33], [10.08, 2.4, 8.35], [9.29, 4.92, 3.38], [6.4, 6.97, 1.2], [7.93, 6.84, 8.98], [8.64, 9.9, 7.86], [8.32, 8.31, 3.97], [2.83, 8.08, 8.68], [3.3, 5.61, 6.54], [7.86, 5.05, 6.23], [5.07, 0.85, 7.71], [0.09, 8.01, 10.39], [5.03, 5.46, 3.76], [0.71, 3.08, 5.02], [7.87, 1.94, 5.34], [2.17, 0.96, 10.64], [3.36, 8.32, 1.55], [7.35, 1.62, 10.13], [6.21, 10.45, 2.89], [5.54, 4.41, 9.45], [9.81, 0.29, 1.6], [6.98, 3.06, 2.25], [5.49, 9.74, 10.35], [2.22, 4.58, 9.63], [9.99, 4.49, 0.18], [3.81, 3.48, 1.36], [10.33, 10.73, 5.06], [4.3, 2.22, 4.89]]}}, "density": {"method": "The volume that VASP's r²SCAN+rVV10 gave after the learned potential's quench.", "known_error": "It was 4% from the measured density (root mean square) in 45 oxide glasses and dense films.", "g_per_cm3": 5.72}, "thermal_conductivity": {"method": "Calculated by the harmonic theory of Allen and Feldman, in r²SCAN+rVV10 without spin, by our plane-wave PAW DFT code. That relaxed the cell's atoms again at its volume, to 0.003 eV/Å, and found its force constants by perturbation theory, at 500 eV and Γ. They were interpolated to 4×4×4 wavevectors, with the long-ranged forces of the Born charges. A mode's diffusivity sums its couplings to the others by the heat flux, and we gave that sum's delta function a Gaussian's standard deviation of 1.1 meV, which is four spacings of the lower half of the modes. The modes have Bose–Einstein statistics, and the structure is frozen at every temperature. Anharmonicity, the long free paths of sound waves, any electrons' heat and a film's interfaces are left out.", "known_error": "It usually reads low, and it failed its check on films. For about 55 bulk oxide glasses at room temperature, it gave a median 0.8 of the measured value, and 0.65 to 1.1 for eight in ten. About a quarter of those were measured as diffusivities, which we multiplied by our own heat capacities. For 19 oxide and nitride films the median was 0.8 too, but that range was 0.5 to 1.6, and it predicted the changes between one laboratory's films no better than assuming none. In–Zn and In–Ga–Zn oxides read 0.45 to 0.75, and no oxide of Hf or Zr could be checked. Other temperatures are nearly unchecked, and the cold values can be much lower still, as Si₃N₄'s was at 100 K.", "cautions": ["Some of these results are doubtful; see the notes after them."], "at_300_k_w_per_m_k": 1.01, "along_x_y_and_z_at_300_k_w_per_m_k": [0.984, 1.01, 1.04], "by_temperature_w_per_m_k": {"100 K": 0.487, "150 K": 0.694, "200 K": 0.841, "250 K": 0.942, "300 K": 1.01, "400 K": 1.1, "500 K": 1.14, "600 K": 1.17}, "notes_on_the_results": {"cautions": ["In this cell, some interpolated modes away from Γ are imaginary, and are left out."]}}, "dielectric_response": {"method": "Perturbation theory in r²SCAN+rVV10 by our DFT code, on a shifted 2×2×2 mesh, with the ions' part from the harmonic modes at Γ. One soft mode can dominate that part in a cell.", "known_error": "These weren't themselves checked against measurements. In 356 oxide cells both constants were a median 2% above those of a method in VASP, whose static constant erred by about 25% against measured oxides. That one was 1.6 to 1.8 times too high for five of nine films with much La or Zr, and only 0.4 to 0.6 of the four highest measured constants, those of Nb₂O₅, SrTa₂O₆, LaLuO₃ and a bismuth borate.", "electronic_dielectric_constant": 4.63, "static_dielectric_constant": 23.0, "mean_born_charges_e": {"Hf": 5.26, "O": -2.6, "Zr": 5.21}}, "notes_on_the_results": {"remarks": ["1 of the 6 melts showed Bragg peaks at first, and ended amorphous only when cooled again, faster."]}, "run_times": ["r²SCAN+rVV10 relaxation, perturbation theory with a field and Allen–Feldman sums in our DFT code (99 atoms): 696 s on 16 vCPUs (AMD EPYC)."]}